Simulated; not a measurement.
{"formula": "PbZnVO4(OH)", "space_group": "Pnma", "property": "a calculation that gave no result", "of": {"calculation": "Bader's analysis"}, "method": {"name": "Bader's analysis, for the crystal as relaxed in r²SCAN", "program": "dft"}, "notes": ["The remaining notes are on the crystal's structure and ground state.", "In our tests on thirteen oxides of pentavalent V, the gap in r²SCAN was from 13% narrower than the measured one to 30% wider, and more often wider."], "structure": {"cell": {"a": 7.584, "b": 6.064, "c": 9.406}, "sites": [["Pb", "4c", 0.1295, 0.25, 0.3257], ["Zn", "4a", 0, 0, 0], ["V", "4c", 0.1344, 0.25, 0.6895], ["O", "4c", 0.1457, 0.25, 0.0681], ["O", "4c", 0.3127, 0.25, 0.5733], ["O", "4c", 0.4562, 0.25, 0.9146], ["O", "8d", 0.1261, 0.0114, 0.7925], ["H", "4c", 0.2584, 0.25, 0.0169]], "relaxed_in": "r²SCAN", "starting_structure": "a calculated one from the Materials Project"}, "ground_state": {"method": "r²SCAN", "program": "dft", "energy_above_hull_meV_per_atom": 0, "magnetic_order": "none"}, "notes_on_the_results": {"notes": ["The DFT code has no result, since this run didn't finish."]}, "run_times": {"this_calculation": ["r²SCAN single point with Bader charges, stopped by an error, 3 runs (36 atoms, 90 k-points): 1.9 to 3.0 min each on 16 vCPUs (AMD EPYC), summing to 7.2 min."]}}